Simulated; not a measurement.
{"formula": "LiAgPuCl6", "space_group": "P-31c", "property": "effective masses", "method": {"name": "r²SCAN+rVV10 without spin–orbit coupling or phonons, as the bare bands' conductivity masses, averaged over each edge's carriers at 300 K", "program": "The DFT code and BoltzTraP2 26.3.1"}, "notes": ["A carrier's mass is the harmonic mean over directions.", "The distance to the next band is the least at one k-point, among the states within 0.1 eV of the edge.", "The masses are averaged over magnetic domains.", "A density-of-states mass is that of one band with both spins which would hold as many carriers.", "The moments are held in their order, which a real crystal may have lost at 300 K. Another order, even of nearly the same energy, can halve or double a heavy mass.", "Values are capped at 50 mₑ. A heavier mass is only rough, and the interpolation's noise can make it far too light.", "In reality an actinide's 5f bands are much changed by spin–orbit coupling and by correlation, which are left out, so the figures for any edge that is made of them are only a rough guide.", "Coordinates of k are in the reciprocal axes of the conventional cell.", "The remaining notes are on the crystal's structure and ground state.", "A partly filled 5f shell has several states in r²SCAN, and a calculation can end in one that is up to 0.1 eV per atom above the lowest, with another gap and another ranking of the magnetic orders.", "r²SCAN puts the filled 5f levels of plutonium too high and the empty ones too low, so the real gap may be much wider than r²SCAN's, as it was by 1.5 to 2 eV in our tests of three dioxides.", "r²SCAN+rVV10 can choose the wrong magnetic order, or give one to a crystal that really has none."], "caution": "Some of these results are doubtful; see the notes after them.", "values": {"electron_mass_mₑ": 29, "electron_masses_by_direction_mₑ": {"in the ab plane": 22, "along c": "over 50"}, "electron_density_of_states_mass_mₑ": 13, "effective_density_of_conduction_states_at_300_K_per_cm3": 1.2e+21, "conduction_bottom_at": "M", "distance_to_the_next_conduction_band_of_its_spin_eV": 0.0, "distance_to_the_conduction_bottom_of_the_other_spin_eV": 1.11, "hole_mass_mₑ": 5.7, "hole_masses_by_direction_mₑ": {"in the ab plane": 7.0, "along c": 4.1}, "hole_density_of_states_mass_mₑ": 7.0, "effective_density_of_valence_states_at_300_K_per_cm3": 4.7e+20, "valence_top_at": "near k = (0.24, 0.23, 0.3)", "distance_to_the_next_valence_band_of_its_spin_eV": 0.0, "distance_to_the_valence_top_of_the_other_spin_eV": 0.05}, "structure": {"cell": {"a": 6.519, "c": 11.841}, "sites": [["Li", "2c", "1/3", "2/3", 0.25], ["Ag", "2b", 0, 0, 0], ["Pu", "2d", "2/3", "1/3", 0.25], ["Cl", "12i", 0.0069, 0.3492, 0.1279]], "relaxed_in": "r²SCAN+rVV10", "starting_structure": "a calculated one from the Alexandria database"}, "ground_state": {"method": "r²SCAN+rVV10", "program": "dft", "energy_above_hull_meV_per_atom": 4, "magnetic_order": "ferromagnetic", "kind_of_order_is_decided_in_this_method": false}, "notes_on_the_results": {"notes": ["The conduction band comes within 0.02 eV of its bottom at a point near k = (0.24, 0.23, 0.3) too.", "Electrons, whose edge lies at M: 21.7 mₑ in the ab plane and 82 along c, with a harmonic mean of 28.7. Their band comes within 0.02 eV of that edge at a point near k = (0.24, 0.23, 0.3), where the gap counts as direct. Their density-of-states mass, that of one band with both spins which would hold as many carriers as all their valleys do, is 13.4 mₑ. At the edge's own wavevector, the next band of its spin lies 0.03 eV higher. Among the states within 0.1 eV of the edge, that vertical distance falls to zero. The other spin's edge lies about 1.11 eV higher.", "HSE06 puts the valence top at M, so the holes' masses may differ from these.", "The gap of these bands, 0.80 eV, is well under HSE06's, 1.96, so their edges may be other states than the real ones, or have other shapes.", "A check of the slopes at some points suggests that the interpolation makes the electrons about 8% too heavy.", "The remaining notes are on the crystal's structure and ground state.", "The ground state's moments on plutonium are the spins alone, without the orbital moments that spin–orbit coupling brings. The real moments on plutonium, and their order, may be quite different, or they may vanish.", "The magnetic order is undecided, since the lowest states are too close to rank with confidence.", "The gap depends on the order: in r²SCAN+rVV10 and on the same k-points, another state, with opposed spins and no net moment, has a gap that is 0.05 eV wider.", "A distortion to a lower symmetry strains the crystal by up to 1.1% and shifts atoms by up to 0.03 Å, which is averaged out in the structure that is given."], "on_the_method": {"known_error": "We have no test on magnets or on bands as narrow as its electrons' and holes', whose masses depend strongly on the functional, and whose real carriers often hop as small polarons."}}, "run_times": {"this_property": ["r²SCAN+rVV10 single point with band energies, 6 runs (18 atoms, 108 k-points, spin-polarised): from 1.9 min to 6.9 min (both of those: bands at 320 k-points) on 16 vCPUs, summing to 26 min.", "BoltzTraP2, band interpolation and Boltzmann transport (18 atoms, 15 bands, 594 irreducible k-points): 12 s on 4 vCPUs (AMD EPYC).", "Together these used 6.8 vCPU-hours."]}}